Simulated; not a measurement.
{"formula": "Ag3In", "space_group": "P6_3/mmc", "property": "relaxed structure and formation energy", "method": {"name": "r²SCAN", "program": "dft", "known_error": "On alloys and other crystals with few anions or none in our tests, it missed measured formation enthalpies by 0.05 eV per atom and volumes by 1.5% on average. Its competing phases and elements may have used any of our builds. Put on one zero, their energies agreed within 0.13 meV per atom in nine of ten, but about one magnetic run in fifty ended in another state."}, "notes": ["A learned potential took the relaxation's first steps, and DFT finished it. No distortion of lower symmetry was looked for, except any that an order of spins or orbitals brings, so the crystal may be unstable against one.", "The hull is built from a list of measured and predicted phases of these elements, in the same method. Most of those were relaxed by a learned potential and then loosely by DFT, which in a few left the potential's cell as it was.", "In our tests the cohesive energies of 22 transition metals missed by 0.4 eV per atom on average, and a compound carries its elements' errors in proportion.", "The states at the Fermi level are averaged over about 0.1 eV.", "The formation energy is relative to fcc Ag and tetragonal In."], "values": {"formation_energy_eV_per_atom": -0.054, "energy_above_hull_meV_per_atom": 0, "cohesive_energy_eV_per_atom": 2.81, "band_gap_eV": 0.0, "states_at_fermi_level_per_eV_per_atom": 0.31, "unenhanced_sommerfeld_coefficient_mJ_per_K2_per_mol_of_atoms": 0.73, "density_g_per_cm3": 9.92, "volume_Å3_per_atom": 18.34, "magnetic_order": "none", "dimensions_of_bonding": 3, "is_polar": false, "nearest_neighbours_Å": {"Ag–Ag": 2.94, "Ag–In": 2.96}, "neighbours": {"Ag": "8 Ag (6 at 2.94 and 2 at 3.01 Å) and 4 In (2 at 2.96 and 2 at 2.97 Å) [anticuboctahedron]", "In": "12 Ag (6 at 2.96 and 6 at 2.97 Å) [anticuboctahedron]"}, "lowest_mixture_of_other_formulas": [{"formula": "Ag10In3", "space_group": "P6_3/m", "share_of_atoms": 0.956, "formation_energy_eV_per_atom": -0.051, "structure_is_by_analogy": true}, {"formula": "AgIn2", "space_group": "Fm-3m", "share_of_atoms": 0.044, "formation_energy_eV_per_atom": -0.066, "structure_is_by_analogy": true}], "energy_above_that_mixture_meV_per_atom": -2}, "measured": ["Measured on InAg3 (Pm-3m): volume 17.79 Å³/atom (diffraction)."], "structure": {"cell": {"a": 5.944, "c": 4.797}, "sites": [["Ag", "6h", 0.8354, 0.6708, 0.25], ["In", "2c", "1/3", "2/3", 0.25]], "relaxed_in": "r²SCAN", "before_relaxation": {"source": "a calculated one from the Alexandria database", "space_group": "P6_3/mmc", "cell": {"a": 6.031, "c": 4.828}, "sites": [["Ag", "6h", 0.8355, 0.671, 0.25], ["In", "2c", "1/3", "2/3", 0.25]]}}, "notes_on_the_results": {"notes": ["The AgIn₂ in the mixture lies 19 meV per atom below a measured form, which is in space group I4/mcm (COD 1509415).", "Another structure of this formula, one built by analogy with a form of Au₃In, in space group Pmmn, lies 1 meV per atom below the crystal, which counts as a tie, and has nearly the same volume.", "Another structure of this formula, a measured one (COD 1510013) in space group Pm-3m, lies 12 meV per atom above the crystal.", "No lower state came from starting with parallel or opposed spins."]}, "run_times": {"relaxation_and_ground_state": ["The learned potential PET-MAD, first guess at the structure, which DFT may not use (8 atoms): 12 s on 4 vCPUs (AMD EPYC).", "r²SCAN single point, 7 runs (8 atoms): from 4 s (80 k-points, spin-polarised) to 9 s (288 k-points, spin-polarised, light settings) on 4 vCPUs (AMD EPYC), summing to 47 s.", "r²SCAN single point, 4 runs (16 atoms, 144 k-points, spin-polarised, light settings): 9 to 25 s each on 16 vCPUs, summing to 63 s.", "r²SCAN relaxation (8 atoms, 392 k-points, 6 steps): 12 s on 4 vCPUs (AMD EPYC).", "r²SCAN relaxation (8 atoms, 891 k-points, 6 steps): 10 s on 16 vCPUs (Intel Xeon).", "r²SCAN single point with band energies (8 atoms, 392 k-points, bands at 148 k-points): 11 s on 4 vCPUs (AMD EPYC).", "Together these used 25 vCPU-minutes."]}}